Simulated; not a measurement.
{"formula": "LaMoN3", "space_group": "R3c", "property": "Bader charges", "method": {"name": "r²SCAN, with Bader's analysis of the density", "program": "our DFT code", "known_error": "In our tests on over 100 crystals, our DFT code's and VASP's mean charges of an element differed by 0.01 e in the median, and by about 0.3 e at most, in perchlorates, where our DFT code's match a calculation with all the electrons."}, "notes": ["A Bader charge is not an oxidation state: in a salt it's usually smaller, and in an alloy it also counts how the atoms share the space.", "Our own script averages the atoms' charges, and gives any maximum of the density on a bond between two like atoms of a non-metal or metalloid to those atoms.", "The remaining notes are on the crystal's structure and ground state.", "The gap in r²SCAN is typically 20 to 30% too narrow, by our tests."], "structure": {"cell": {"a": 5.694, "c": 14.031}, "sites": [["La", "6a", 0, 0, 0], ["Mo", "6a", 0, 0, 0.247], ["N", "18b", 0.1147, 0.335, 0.3561]], "relaxed_in": "r²SCAN", "starting_structure": "a calculated one from the Materials Project"}, "values": {"mean_charges_e": {"La": 2.01, "Mo": 2.3, "N": -1.44}, "mean_basin_volumes_Å3": {"La": 18.0, "Mo": 9.7, "N": 12.7}}, "ground_state": {"method": "r²SCAN", "program": "our DFT code", "energy_above_hull_meV_per_atom": 0, "magnetic_order": "none"}, "run_times": {"this_property": ["Our DFT code, r²SCAN single point with Bader charges (10 atoms, 7×7×7 k-mesh): 13 s on 4 vCPUs (AMD EPYC)."]}}